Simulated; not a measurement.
{"formula": "In2CrF6", "space_group": "P-1", "property": "electric field gradients and quadrupole couplings", "method": {"name": "r²SCAN+U (U = 1 eV on Cr)", "program": "dft", "known_error": "In our tests on 74 crystals, none a known magnet or with a U, 83 quadrupole couplings lay typically 10% from the measured ones, but small ones can be far off, and in four salts with nearly degenerate d orbitals Fe's Mössbauer splittings were mostly 1.6 to 3 times too large."}, "notes": ["The gradients are for atoms at rest. Vzz is the tensor's principal value of largest size. A coupling is the size of eQVzz/h, for the isotope's tabulated quadrupole moment Q (Stone, IAEA, INDC(NDS)-0833, 2021). A site's number counts its element's sites in the structure's order.", "Spin–orbit coupling is left out, which can move the gradients at and beside In. In our tests it moved some heavy elements' by next to nothing, and Bi's in Bi₂Se₃ by over half.", "The gradients are those of the magnetic state, whose order, uneven filling of the orbitals or slight distortion can give a site a gradient or an asymmetry that the structure's symmetry forbids. Where it makes a site's atoms differ, the largest is given. An NQR line leaves out the hyperfine field of that order, which would split it.", "The remaining notes are on the crystal's structure and ground state.", "In our tests on five chlorides and bromides, the gap in r²SCAN with a U was up to 1.5 eV too narrow. We have tested no fluoride, whose gap may be several eV too narrow.", "r²SCAN+U can choose the wrong magnetic order, or give one to a crystal that really has none."], "caution": "The crystal's structure or ground state is in some doubt; see the notes after the results.", "structure": {"cell": {"a": 5.263, "b": 5.101, "c": 5.265, "alpha": 102.16, "beta": 95.75, "gamma": 85.65}, "sites": [["In", "2i", 0.3381, 0.3259, 0.5509], ["Cr", "1a", 0, 0, 0], ["F", "2i", 0.0373, 0.7324, 0.6607], ["F", "2i", 0.1711, 0.2736, 0.8737], ["F", "2i", 0.3687, 0.9448, 0.2792]], "relaxed_in": "r²SCAN+U (U = 1 eV on Cr)", "starting_structure": "a calculated one from the Alexandria database"}, "values": {"sites": {"In": {"Vzz_1e21_V_per_m2": -18.4, "asymmetry": 0.08, "Vzz_axis": "at 41° to its shortest bond (to F)", "isotope": "115In", "quadrupole_coupling_size_MHz": 344, "highest_NQR_line_MHz": 57.3}, "Cr": {"Vzz_1e21_V_per_m2": -5.64, "asymmetry": 0.08, "isotope": "53Cr", "quadrupole_coupling_size_MHz": 20.5, "highest_NQR_line_MHz": 10.2}, "F1": {"Vzz_1e21_V_per_m2": -6.84, "asymmetry": 0.5}, "F2": {"Vzz_1e21_V_per_m2": 10.9, "asymmetry": 0.36}, "F3": {"Vzz_1e21_V_per_m2": -6.78, "asymmetry": 0.65}}}, "ground_state": {"method": "r²SCAN+U", "program": "dft", "energy_above_hull_meV_per_atom": 48, "magnetic_order": "antiferromagnetic"}, "notes_on_the_results": {"notes": ["By Löwdin's projections, In's p orbital along the axis of Vzz holds 0.54 electrons, and the two across it 0.28 each on average. These counts move charge from anions to cations, so they compare only between sites with like neighbours, and to about 0.03 electron. In our tests such counts followed large changes of a gradient, but not always those of about 10%.", "The remaining notes are on the crystal's structure and ground state.", "The electrons with a U may settle in several states, and this is the lowest that a search found in this cell."]}, "run_times": {"this_property": ["r²SCAN+U single point with electric field gradients (18 atoms, 160 k-points, spin-polarised): 24 s on 16 vCPUs (AMD EPYC).", "r²SCAN+U single point (18 atoms, 160 k-points, spin-polarised): 32 s on 16 vCPUs (AMD EPYC).", "Together these used 15 vCPU-minutes."]}}